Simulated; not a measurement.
{"formula": "MgHgSn2As4", "space_group": "I-4", "property": "point defect", "of": {"defect": "Li on Mg's site"}, "method": {"name": "r²SCAN+rVV10 supercell at one k-point, searched from several starting structures in PBEsol, corrected for its size, and set against HSE06's band edges", "program": "VASP 6.6.1, with our DFT code for the band edges and the permittivity, and pydefect 0.10.1 for the correction", "known_error": "Twenty-four acceptors' levels were 0.26 eV from measured ones on average, and mostly too deep; formation energies were 0.5 eV off for Schottky and Frenkel pairs, nearly all in halides, and a like calculation of neutral oxygen vacancies was 0.8 eV off."}, "notes": ["Charges from +1 to −1 were calculated, in a supercell of 48 atoms whose images lie 11.3 Å apart. There, at one mean-value k-point, away from Γ, VASP relaxed eight defect structures with PBEsol, and then, with r²SCAN+rVV10, the best at each charge that the defect held. A relaxation stops, often at its first step in the second functional, once it is predicted to gain under 4 meV more in the first or 8 meV in the second, and that gain is counted. One that runs out of steps may have up to 50 meV left. The size correction (after Kumagai and Oba) uses a static permittivity of 15.8 to 17.1 by axis, from our DFT code's perturbation theory with r²SCAN. That functional gives this crystal a direct gap of only 0.19 eV, so the permittivity is a rough one, from a coarse k-mesh that avoids the points of high symmetry.", "Only the nearest neighbours are listed, so longer bonds may be left out.", "The remaining notes are on the crystal's structure and ground state.", "The ground state's two gaps alone don't show whether spin–orbit coupling has inverted the bands."], "caution": "The crystal's structure or ground state is in some doubt; see the notes after the results.", "values": {"host_band_gap_eV": 0.46, "stable_charges": [0, -1], "transition_levels": [{"charges": "0/-1", "above_valence_band_eV": 0.01, "below_conduction_band_eV": 0.44, "kind": "shallow acceptor"}], "formation_energy_with_fermi_level_at_valence_band_top_eV": {"0": 0.81, "-1": 0.82}, "formation_energy_with_fermi_level_in_mid_gap_eV": 0.59, "growth_for_these_energies": {"favours_the_defect": "most", "chemical_potentials_from_elements_at_0_K_eV": {"Li": -1.24, "Mg": -1.39}, "in_equilibrium_with": ["the phases into which the crystal would decompose, in its place", "solid MgSnAs₂ from the Materials Project", "solid MgAs₄ from the Materials Project", "solid SnAs (structure by analogy)", "solid LiMgAs from the Materials Project"]}}, "structure": {"cell": {"a": 6.095, "c": 11.921}, "sites": [["Mg", "2a", 0, 0, 0], ["Hg", "2c", 0, 0.5, 0.25], ["Sn", "2b", 0, 0, 0.5], ["Sn", "2d", 0, 0.5, 0.75], ["As", "8g", 0.2467, 0.2518, 0.8766]], "relaxed_in": "r²SCAN+rVV10", "starting_structure": "a calculated one from the Open Quantum Materials Database"}, "ground_state": {"method": "r²SCAN+rVV10", "program": "our DFT code", "energy_above_hull_meV_per_atom": 13, "magnetic_order": "none"}, "notes_on_the_results": {"notes": ["Aligned by the mean electrostatic potential, HSE06's valence-band top lies 0.15 eV below r²SCAN+rVV10's, and its conduction-band bottom 0.15 eV above r²SCAN+rVV10's, whose gap is 0.16 eV with the supercell's settings. These values leave out spin–orbit coupling, which narrows the ground state's gap by 0.09 eV. Unless it is said below, a deep level stays put while those edges move, so its depth changes by that edge's shift.", "The level (0/−1) is shallow: no deeper state of its hole was found by a search that began in PBEsol, and a hydrogen-like model with a calculated band mass of 0.29 free-electron masses binds it by roughly 0.014 eV.", "At a charge of −1, it has 4 As at 2.48 Å, where Mg had 4 As at 2.60 Å.", "These energies put the crystal 13 meV per atom above its competing phases of other formulas, which is within the functional's error, so it is taken as level with them, which narrows the chemical potentials' range or fixes them.", "The remaining notes are on the crystal's structure and ground state.", "In r²SCAN+rVV10, a gap as narrow as this crystal's is often half the real one, or less."]}, "run_times": {"this_property": ["Our DFT code, r²SCAN single point, 2 runs (8 atoms): 10 s (4×4×4 k-mesh) and 21 s (200 k-points) on 4 vCPUs (Intel Xeon Platinum 8259CL).", "Our DFT code, r²SCAN single point with band energies, 3 runs (8 atoms, 5×5×5 k-mesh): from 15 s (bands at 3 k-points) to 30 s (bands at 97 k-points) on 4 vCPUs (Intel Xeon), summing to 62 s.", "Our DFT code, HSE06 single point (8 atoms, 75 k-points): 71 s on 16 vCPUs (AMD EPYC).", "Our DFT code, HSE06 single point with band energies (8 atoms, 75 k-points, bands at 3 k-points): 2.0 min on 16 vCPUs (AMD EPYC).", "Our DFT code, r²SCAN single point with band energies (8 atoms, 75 k-points, bands at 4 k-points): 12 s on 4 vCPUs (AMD EPYC).", "Our DFT code, r²SCAN DFPT permittivity and Born charges with their ground state (8 atoms, 4×4×4 k-mesh): 3.4 min on 16 vCPUs (AMD EPYC).", "Our DFT code, r²SCAN DFPT Γ-point phonons with their ground state (8 atoms, 4×4×4 k-mesh): 11 min on 16 vCPUs (AMD EPYC).", "pydefect, finite-size charge corrections, 7 runs: 2 to 3 s each on 4 vCPUs, summing to 20 s.", "Its runs, timed or not, include those on the perfect crystal, and any on an element, but not those behind its hull of competing phases."]}}